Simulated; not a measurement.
{"formula": "BaCuBSe3", "space_group": "C2/m", "property": "band gap under pressure", "method": {"name": "r²SCAN+rVV10, from cells of slightly less and more volume with the shape and atoms relaxed, at 0 K", "program": "dft", "known_error": "In our tests of r²SCAN on nine mostly stiff crystals without moments, the gap's dE/d ln V was on average 1.0 eV from the measured one and its dE/dP 7 meV per GPa, though a soft crystal's error per GPa can be many times that."}, "notes": ["The remaining notes are on the crystal's structure and ground state.", "r²SCAN+rVV10 puts Cu's and Ag's filled d levels too high, so such a compound's gap is typically 0.6 to 1.1 eV too narrow, and can close."], "caution": "Some of these results are doubtful; see the notes after them.", "structure": {"cell": {"a": 11.846, "b": 6.871, "c": 8.012, "beta": 116.93}, "sites": [["Ba", "4i", 0.2052, 0, 0.7241], ["Cu", "4g", 0, 0.1913, 0], ["B", "4i", 0.4546, 0, 0.2543], ["Se", "4i", 0.2742, 0, 0.1712], ["Se", "8j", 0.053, 0.255, 0.3061]], "relaxed_in": "r²SCAN+rVV10", "starting_structure": "a calculated one from the Alexandria database"}, "values": {"gap_slope_with_pressure_meV_per_GPa": -70.2, "gap_slope_with_log_volume_eV": 2.07, "least_direct_gap_slope_with_log_volume_eV": 1.76, "hydrostatic_bulk_modulus_GPa": 29.5}, "ground_state": {"method": "r²SCAN+rVV10", "program": "dft", "energy_above_hull_meV_per_atom": 83, "band_gap_eV": 0.95, "magnetic_order": "none"}, "notes_on_the_results": {"notes": ["With 2% less and more volume (steps of 0.02 in ln V), and the shape and atoms relaxed, the pressure changes by +0.62 and −0.56 GPa, which is a bulk modulus of 29.5 GPa. Each 1% of volume changes a by 0.40%, b by 0.13% and c by 0.15%, and the angles too.", "The r²SCAN+rVV10 gap changes by −41 meV when squeezed and by +41 meV when stretched, so dE/d ln V is 2.07 eV and dE/dP is −70.2 meV per GPa.", "The least direct gap changes by −37 meV when squeezed and by +33 meV when stretched, so its dE/d ln V is 1.76 eV and its dE/dP is −59.8 meV per GPa.", "A small strain leads to a lower energy, so the structure may be unstable, and these results are for it with its symmetry kept."]}, "run_times": {"this_property": ["r²SCAN+rVV10 relaxation in a fixed cell, 9 runs (12 atoms, 144 k-points): from 16 s (3 steps) to 63 s (5 steps) on 16 vCPUs, summing to 3.8 min.", "r²SCAN+rVV10 single point with band energies, 3 runs (12 atoms): from 10 s (80 k-points, bands at 52 k-points) to 11 s (100 k-points, bands at 51 k-points) on 16 vCPUs (AMD EPYC), summing to 32 s.", "Together these used 69 vCPU-minutes."]}}